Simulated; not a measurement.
{"formula": "CoSnS", "space_group": "P2_1/c", "property": "Mössbauer parameters", "of": {"nucleus": "119Sn"}, "method": {"name": "r²SCAN", "program": "dft", "known_error": "In our tests its isomer shifts missed 27 measured ones by 0.12 mm/s on average, and its splittings were typically a quarter off, and too large for tin(II)."}, "notes": ["The parameters are for atoms at rest. Velocities are for the γ ray of 23.87 keV. The splitting has the sign of eQVzz, for the excited level's tabulated quadrupole moment Q of −132 mb (Stone, IAEA, INDC(NDS)-0833, 2021).", "The isomer shift is against CaSnO₃ or SnO₂, from the density at the nucleus by a straight line that is fitted to the measured shifts of 27 sites. How well it ranks similar crystals hasn't been tested.", "Spin–orbit coupling is left out, which can move the gradients at and beside Sn. In our tests it moved some heavy elements' by next to nothing, and Bi's in Bi₂Se₃ by over half.", "The remaining notes are on the crystal's structure and ground state.", "r²SCAN puts the magnetic metals Cr, Fe and Co too low in energy beside many of their compounds, so this crystal's energy above the hull may be too high."], "caution": "The crystal's structure or ground state is in some doubt; see the notes after the results.", "values": {"sites": {"Sn": {"isomer_shift_mm_per_s": 2.23, "quadrupole_splitting_mm_per_s": -1.72, "Vzz_1e21_V_per_m2": 19.5, "asymmetry": 0.64, "Vzz_axis": "towards a neighbouring S"}}}, "structure": {"cell": {"a": 6.027, "b": 5.924, "c": 6.02, "beta": 112.75}, "sites": [["Co", "4e", 0.1923, 0.0201, 0.192], ["Sn", "4e", 0.3534, 0.6351, 0.1282], ["S", "4e", 0.1436, 0.1373, 0.8278]], "relaxed_in": "r²SCAN", "starting_structure": "a guess, made by putting other elements into another crystal's structure, and relaxing or resizing it with learned potentials"}, "ground_state": {"method": "r²SCAN", "program": "dft", "energy_above_hull_meV_per_atom": 4, "magnetic_order": "none"}, "notes_on_the_results": {"notes": ["By Löwdin's projections, Sn's valence shell holds 1.54 s and 2.41 p electrons, of which the p orbital along the axis of Vzz holds 0.64 electrons, and the two across it 0.88 each on average. These counts move charge from anions to cations, so they compare only between sites with like neighbours, and to about 0.03 electron. In our tests such counts followed large changes of a gradient, but not always those of about 10%. In a few test crystals an s electron was worth about +3.6 mm/s of shift, and a p electron −0.4.", "The remaining notes are on the crystal's structure and ground state.", "An estimate puts this formula's other structure higher. It rests on a stored DFT result in the DFT code's r²SCAN+rVV10, shifted by a fit to the scale of the DFT code's r²SCAN. Only the shift depends on a structure that a learned potential relaxed.", "In r²SCAN, a gap as narrow as this crystal's is often half the real one, or less."]}, "run_times": {"this_property": ["r²SCAN single point with electric field gradients (12 atoms, 192 k-points): 22 s on 4 vCPUs (AMD EPYC).", "r²SCAN single point (12 atoms, 192 k-points): 38 s on 4 vCPUs (AMD EPYC).", "Together these used 4.0 vCPU-minutes."]}}